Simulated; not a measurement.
{"formula": "NiPt", "space_group": "Pmmn", "property": "band gap", "method": {"name": "HSE06, without phonons or spin–orbit coupling", "program": "dft", "known_error": "In our tests HSE06 closed several narrow gaps, of up to 0.3 eV, and an optical one of 0.75 eV. A zero can also be false where the real crystal has a lower symmetry."}, "notes": ["The remaining notes are on the crystal's structure and ground state.", "r²SCAN can give a metal moments that are too large, or that the real one lacks, and can choose the wrong order."], "caution": "The crystal's structure or ground state is in some doubt; see the notes after the results.", "values": {"band_gap_eV": 0.0}, "measured": ["Measured on Pt0.5Ni0.5 (alloy, disordered fcc, Fm-3m): band gap 0 eV (a metal, no gap)."], "structure": {"origin_choice": 2, "cell": {"a": 2.694, "b": 3.711, "c": 5.286}, "sites": [["Ni", "2a", 0.25, 0.25, 0.1226], ["Pt", "2a", 0.25, 0.25, 0.645]], "relaxed_in": "r²SCAN", "starting_structure": "a calculated one from the Alexandria database"}, "ground_state": {"method": "r²SCAN", "program": "dft", "energy_above_hull_meV_per_atom": 60, "band_gap_eV": 0.0, "band_gap_with_spin_orbit_eV": 0.0, "magnetic_order": "ferromagnetic"}, "notes_on_the_results": {"notes": ["Neither spin has a gap at the Fermi level in HSE06.", "HSE06's result is from a start with a U on the d or f orbitals (but none in the result), which ends 74 meV per atom below the usual start, with no atom moved.", "The remaining notes are on the crystal's structure and ground state.", "The crystal lies 60 meV per atom above another structure of this formula, one from the Materials Project in space group P4/mmm."]}, "run_times": {"this_property": ["HSE06 single point with band energies, 2 runs (4 atoms, 320 k-points, bands at 14 k-points, spin-polarised): 6.4 to 8.5 min each on 16 vCPUs (AMD EPYC).", "HSE06 single point (4 atoms, 320 k-points, spin-polarised): 2.9 min on 16 vCPUs (AMD EPYC).", "Together these used 4.8 vCPU-hours."]}}